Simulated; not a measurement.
{"formula": "BiCmBr6", "space_group": "C2", "property": "magnetic ground state among collinear orders", "method": {"name": "r²SCAN+rVV10", "program": "dft", "known_error": "On compounds of Ce, Yb and the actinides in our tests, it told rightly whether a magnet has a net moment or is an antiferromagnet in 29 of 41, and gave moments to 30 of 43 that have no magnetic order."}, "notes": ["The moments are spins alone, and a site's is that within a sphere whose radius is about 0.4 of its atom's shortest bond.", "The values with spin–orbit coupling rest on a further run, with no atom moved and the spins started along c. All the others leave it out.", "Nearly all the compounds of Cm from which the hull is built are copies of like elements' compounds, so a missing competing phase is likelier than usual.", "Without spin–orbit coupling, the gap in r²SCAN+rVV10 of a compound of Pb, Bi or Po can be far wider than the real one, as it is in PbTe and Bi₂Te₃.", "With spin–orbit coupling a gap in r²SCAN+rVV10 is usually too narrow, so it needn't be nearer the real one than the gap without."], "caution": "Some of these results are doubtful; see the notes after them.", "structure": {"cell": {"a": 7.211, "b": 12.462, "c": 6.784, "beta": 110.62}, "sites": [["Bi", "2a", 0, 0, 0], ["Cm", "2a", 0, 0.3327, 0], ["Br", "4c", 0.2389, 0.1667, 0.2593], ["Br", "4c", 0.2451, 0.3369, 0.747], ["Br", "4c", 0.2457, 0.9953, 0.7471]], "relaxed_in": "r²SCAN+rVV10", "starting_structure": "a guess, made by putting other elements into another crystal's structure, with its cell estimated from like compounds, by learned potentials and a fit to DFT's volumes"}, "values": {"magnetic_order": "ferromagnetic", "kind_of_order_is_decided_in_this_method": false, "net_moment_μB_per_formula_unit": 7.0, "magnetisation_T": 0.29, "site_moments_μB": {"Cm": 6.75}, "with_spin_orbit": {"sizes_of_spin_moments_μB": {"Cm": 6.58}, "net_spin_moment_μB_per_formula_unit": 6.84}, "without_it_on_the_same_k_points": {"sizes_of_spin_moments_μB": {"Cm": 6.75}, "net_spin_moment_μB_per_formula_unit": 7.0}, "list_of_orders": [{"order": "spins opposed in all of the Cm–Cm pairs at 6.78 Å and 2/3 at 7.20 Å", "energy_meV_per_magnetic_atom": -0.1}, {"order": "spins opposed in none of the Cm–Cm pairs at 6.78 Å and 2/3 at 7.20 Å", "energy_meV_per_magnetic_atom": -0.1}, {"order": "spins opposed in all of the Cm–Cm pairs at 6.78 Å and none at 7.20 Å", "energy_meV_per_magnetic_atom": 0.0}, {"order": "parallel spins", "energy_meV_per_magnetic_atom": 0}]}, "ground_state": {"method": "r²SCAN+rVV10", "program": "dft", "energy_above_hull_meV_per_atom": 26}, "notes_on_the_results": {"notes": ["By their coarse meshes of k-points, the list's energies can be several meV off.", "The lowest orders that were compared lie within 1 meV per magnetic atom of each other, so in this method the crystal would order only below about 10 K, if at all, unless other pairs of spins couple more strongly.", "The magnetic order is undecided, since the lowest states are too close to rank with confidence. One of them has opposed spins and no net moment, and the values are for another.", "No state is clearly lower than this one, of those found from ten collinear starts. The list's distances and energies, per Cm, are from rougher runs with fewer k-points, on the structure relaxed from parallel spins. With the full k-points, and relaxed only where that promised a gain, the best other state lies 0.1 meV per Cm lower. That is so slight that parallel spins are shown by convention. The gap depends on the order: in r²SCAN+rVV10 and on the same k-points, another state, with opposed spins and no net moment, has a gap that is 0.06 eV wider."]}}